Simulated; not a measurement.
{"formula": "Cs2AgSbCl6", "space_group": "Fm-3m", "property": "the band gap in LAK, TASK, mTASK or HLE17, semilocal stand-ins for a hybrid", "method": {"name": "a meta-GGA made for gaps, starting from the crystal as relaxed in r²SCAN+rVV10", "program": "VASP 6.6.1", "settings": {"functional": "LAK"}, "run_in": "LAK", "in_general": "Each meta-GGA is self-consistent on the ground state's structure and magnetic order, without spin–orbit coupling. Against measured gaps, our mean signed errors for s–p semiconductors and for insulators over 4.5 eV were: TASK +0.1 and −0.5 eV, mTASK +0.4 and +0.5, LAK −0.2 and −2.4, HLE17 −0.3 and −1.7, and r²SCAN −0.6 and −2.5. All were low for oxides with empty d shells, and TASK averaged −0.7 in oxides and fluorides. VASP gives the levels, and our own scripts find the band edges. Any check in GPAW calls Libxc through a wrapper of our own for LAK and HLE17, and makes some of its PAW files afresh."}, "structure": {"cell": {"a": 10.616}, "sites": [["Cs", "8c", 0.25, 0.25, 0.25], ["Ag", "4a", 0, 0, 0], ["Sb", "4b", 0.5, 0.5, 0.5], ["Cl", "24e", 0.2512, 0, 0]], "relaxed_in": "r²SCAN+rVV10", "starting_structure": "a measured one from the Crystallography Open Database"}, "values": {"band_gap_in_LAK_in_eV": 1.88, "excess_of_the_least_direct_gap_over_the_band_gap_in_LAK_in_eV": 1.04}, "notes_on_the_results": {"notes": ["Band gap in LAK, by VASP, on the structure that r²SCAN+rVV10 gave: 1.88 eV, indirect, from X to L. The least direct gap is 2.91 eV, at a point near k = (0.83, 0.32, 0.29). Here k is in the reciprocal axes of the conventional cell.", "Band gap in r²SCAN+rVV10 itself, by our DFT code in the ground state: 1.56 eV, indirect, from X to L."]}, "run_times": {"this_calculation": ["VASP, LAK ground state and band-edge search (10 atoms, 3×3×3 k-mesh): 3.5 min on 16 vCPUs (AMD EPYC)."]}}